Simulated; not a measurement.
{"formula": "Na3WO4Cl", "space_group": "P4/nmm", "property": "relaxed structure and ground state", "method": {"name": "revPBE+D3", "program": "dft", "in_general": "The crystal is relaxed with density functional theory in a plane-wave PAW code, using revPBE+D3, with spin. That is revPBE, a GGA functional, with the D3(BJ) correction for dispersion forces. DFT starts from a learned potential's guess (PET-MAD or PET-OMat) where that lies near the starting structure, and from the starting structure too where the guess goes far. A few collinear magnetic orders are tried wherever a moment survives, and the relaxation keeps the starting symmetry unless such an order lowers it. All this is at 0 K, for perfectly ordered crystals, without zero-point energy, spin–orbit coupling or a Hubbard U."}, "caution": "Some of these results are doubtful; see the notes after them.", "structure": {"origin_choice": 2, "cell": {"a": 7.523, "c": 5.328}, "sites": [["Na", "2c", 0.25, 0.25, 0.3568], ["Na", "4d", 0, 0, 0], ["W", "2b", 0.75, 0.25, 0.5], ["O", "8i", 0.25, 0.5594, 0.2976], ["Cl", "2c", 0.25, 0.25, 0.8393]], "relaxed_in": "revPBE+D3", "starting_structure": "a measured one from the Crystallography Open Database", "before_relaxation": {"space_group": "P4/nmm", "origin_choice": 2, "cell": {"a": 7.518, "c": 5.36}, "sites": [["Na", "2c", 0.25, 0.25, 0.3603], ["Na", "4d", 0, 0, 0], ["W", "2b", 0.75, 0.25, 0.5], ["O", "8i", 0.25, 0.5611, 0.3019], ["Cl", "2c", 0.25, 0.25, 0.8435]]}}, "values": {"volume_Å3_per_atom": 16.75, "density_g_per_cm3": 3.88, "formation_energy_eV_per_atom": -2.104, "band_gap_eV": 4.85, "least_direct_gap_eV": 4.88, "magnetic_order": "none"}, "measured": ["Measured at an unlisted temperature: a = 7.518 Å and c = 5.360 Å (Han et al., Journal of Solid State Chemistry, 2016; COD 1561544). The relaxed volume is 0.5% smaller. In the measured cell, the relaxed fractional coordinates put every atom within 0.03 Å of its measured place."], "notes_on_the_results": {"notes": ["Relaxed Na₃WO₄Cl: space group P4/nmm, 18 atoms in the primitive cell, 16.75 Å³ per atom, 3.88 g/cm³", "Neighbours: Na1 has 4 O at 2.35 Å and 2 Cl at 2.57 and 2.76 Å [NaO₄Cl₂ octahedron, angles 82 to 98°]. Na2 has 4 O at 2.50 Å and 2 Cl at 2.79 Å [NaO₄Cl₂ octahedron, angles 79 to 101°]. W has 4 O at 1.79 Å [WO₄ tetrahedron]. O has 1 W at 1.79 Å and 3 Na (1 at 2.35 and 2 at 2.50 Å). Cl has 6 Na (1 at 2.57, 1 at 2.76 and 4 at 2.79 Å). The shortest Na–Na distance is 3.27 Å and Na–W 3.76 Å.", "Formation energy: −2.104 eV per atom, from bcc Na (space group Im-3m), bcc W (space group Im-3m), O₂ molecules and Cl₂ molecules.", "D3's coefficients for W aren't steady in this crystal. As its lengths go from 85% to 102%, their change moves D3's energy by 22 meV per atom, by the program s-dftd3. In our tests of HSE06+D3, crystals in which it moved by over 8 meV per atom typically came out 2% larger in volume than in r²SCAN+rVV10, and others 3% smaller. So this cell and its energy may be false.", "Magnetism: no moments survive from a start with parallel spins.", "Band gap (revPBE+D3): 4.85 eV, indirect, from Z to Γ. The least direct gap is 4.88 eV, at Γ."], "on_the_method": {"caveats": ["D3's coefficients for W aren't steady in this crystal. As its lengths go from 85% to 102%, their change moves D3's energy by 22 meV per atom, by the program s-dftd3. In our tests of HSE06+D3, crystals in which it moved by over 8 meV per atom typically came out 2% larger in volume than in r²SCAN+rVV10, and others 3% smaller. So this cell and its energy may be false.", "D3's coefficients change steeply with this crystal's size, which may have given it a false cell, energy, modulus or magnetic order."]}}, "run_times": {"this_calculation": ["revPBE+D3 single point, 2 runs (18 atoms): 14 s (45 k-points, spin-polarised) and 16 s (175 k-points) on 4 vCPUs (Intel Xeon).", "revPBE+D3 relaxation (18 atoms, 45 k-points, 6 steps): 16 s on 4 vCPUs (Intel Xeon).", "revPBE+D3 single point with band energies, 2 runs (18 atoms, 45 k-points): 7 s (bands at 23 k-points) and 20 s (bands at 39 k-points) on 4 vCPUs (AMD EPYC).", "s-dftd3, D3 dispersion energies at several volumes (18 atoms): 1 s on 4 vCPUs (Intel Xeon).", "Together these used 4.9 vCPU-minutes."]}}